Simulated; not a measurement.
{"formula": "BiCu3S4", "space_group": "I-42m", "property": "surface energy and work function", "of": {"face": "(1 1 0)", "terminations": ["S, with 2 Cu at 0.22 Å beneath it as cut", "BiCuS2, with S at 1.71 Å beneath it as cut"]}, "method": {"name": "r²SCAN on a slab", "program": "dft", "known_error": "In our r²SCAN tests, work functions were 0.2 eV too low on average and up to 0.7 (37 faces of 16 crystals), and five elements' mean surface energies within 21% of measurement; compounds' are untested."}, "notes": ["The surface stress is rough: in our test on one face of a metal, it went from 0.8 to 1.9 N/m with the mesh and the thickness.", "The cut breaks 7.2 Cu–S (2.27 to 2.29 Å) and 2.4 Bi–S (2.63 Å) bonds per nm², for the two new faces together.", "The slab's two sides differ, so its energy and stress are their means, and any pair of numbers is in the order of the terminations.", "The slab is bare and stoichiometric. A learned potential (PET-OMat) chose its cut and starting positions, from which r²SCAN relaxed it, with its middle held. A reconstruction may have been missed, and no other thickness was tried.", "The values leave out spin–orbit coupling."], "caution": "Some of these results are doubtful; see the notes after them.", "values": {"mean_surface_energy_J_per_m2": 0.32, "work_function_eV": [5.6, 4.88], "mean_tensile_surface_stress_averaged_over_directions_N_per_m": 0.5, "outer_atoms_move_out_from_slab_middle_A": [{"S": -0.01}, {"Bi": 0.18, "Cu": -0.48, "S": -0.05}]}, "structure": {"cell": {"a": 5.478, "c": 10.772}, "sites": [["Bi", "2a", 0, 0, 0], ["Cu", "2b", 0, 0, 0.5], ["Cu", "4d", 0, 0.5, 0.25], ["S", "8i", 0.2212, 0.2212, 0.3613]], "relaxed_in": "r²SCAN", "starting_structure": "a guess, made by putting other elements into another crystal's structure, and relaxing or resizing it with learned potentials", "slab": {"atoms": 24, "thickness_A": 11.6, "surface_cell": {"a": 6.63, "b": 6.63, "gamma": 108.5}}}, "ground_state": {"method": "r²SCAN", "program": "dft", "energy_above_hull_meV_per_atom": 35, "magnetic_order": "none"}, "notes_on_the_results": {"notes": ["The atoms of so soft a crystal can stay where the learned potential left them, with forces under the limit, so the outer atoms' moves are unsure.", "Another cut of this face gives 0.4 J/m², as the mean of its two sides."]}, "run_times": {"this_property": ["The learned potential PET-OMat, first guess at the structure, which DFT may not use (8 atoms): 8 s on 4 vCPUs (AMD EPYC).", "The learned potential PET-OMat, screening and relaxations of candidate slabs, 3 runs (at most 112 atoms): from 52 s (1 face) to 6.1 min (12 faces) on 16 vCPUs (AMD EPYC), summing to 8.4 min.", "r²SCAN relaxation in a fixed cell, 4 runs (cell with vacuum): from 28 s (24 atoms, 49 k-points, 5 steps) to 3.7 min (48 atoms, 18 k-points, 8 steps) on 16 vCPUs (AMD EPYC), summing to 6.4 min.", "r²SCAN single point, 6 runs: from 33 s (24 atoms, 100 k-points, cell with vacuum) to 2.7 min (48 atoms, 45 k-points, cell with vacuum) on 16 vCPUs (AMD EPYC), summing to 8.7 min.", "r²SCAN single point, 2 runs (8 atoms): 1.9 min (1,300 k-points) and 2.0 min (1,377 k-points) on 4 vCPUs (AMD EPYC).", "Together these used 6.5 vCPU-hours.", "These runs were for 4 cuts of its faces together."]}}